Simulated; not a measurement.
{"series": "Al0.75Sc0.25N with 3n Hf on cation sites and n cation vacancies, in a cell of 48 formula units, stress-free", "what_changes": "the number n", "about": "These values are gathered from the members' own records, and the series may have further members that aren't given here. A pair of members is compared in the methods that have both. The methods disagree on it if two put it in opposite orders, each by more than any stated margin, and it's otherwise too close to tell if one is within that margin. Signs are counted likewise. A percentage is null where the mean size is within the margin. Agreement between methods doesn't show that they're right.", "quantities": [{"quantity": "the rock salt phase's energy over the wurtzite phase's, in meV per formula unit", "methods_and_checks": ["DFT, from structures that the learned potential PET-MAD proposed. Each semilocal functional has its own relaxations, and any other method is a single point on those of r²SCAN+rVV10. Rock salt's cations are always quasi-random. The nearest checks against measurements follow, for r²SCAN+rVV10. The dopant's share past which rock salt is lower than wurtzite, against where it first appears in films: 33% off on 4 values (mark 25%). This missed our marks. It's 49% against 35 to 40% in AlScN, 37% against 58% in ZnMgO, and 19% against 30% in AlCrN."], "members": [{"member": "n = 0 (Al36Sc12N48)", "r²SCAN+rVV10": 157.7, "r²SCAN": 202.4, "PBEsol": 74.5, "LDA": 53.4, "HSE06": 160.3}, {"member": "n = 1 (Al32Sc12Hf3N48)", "r²SCAN+rVV10": 110.3, "r²SCAN": 154.7, "PBEsol": 34.8, "LDA": 14.4, "HSE06": 118.7}, {"member": "n = 2 (Al28Sc12Hf6N48)", "r²SCAN+rVV10": 52.6, "r²SCAN": 95.8, "PBEsol": -10.9, "LDA": -30.3, "HSE06": 66.1}, {"member": "n = 3 (Al24Sc12Hf9N48)", "note": "The wurtzite phase isn't kept in PBEsol and LDA.", "r²SCAN+rVV10": -8.7, "r²SCAN": 32.4, "HSE06": 11.8}], "agreement": {"margin": 2.0, "all methods": {"on_each_member's_sign": {"agree": 2, "disagree": 2}, "on_each_pair's_order": {"agree": 6, "disagree": 0}}, "r²SCAN against r²SCAN+rVV10": {"on_each_member's_sign": {"agree": 3, "disagree": 1}, "on_each_pair's_order": {"agree": 6, "disagree": 0}, "mean_difference": 43.4, "mean_absolute_difference_as_percent_of_the_mean_size": 52.7, "mean_absolute_difference_in_changes_between_members_as_percent_of_their_mean_size": 2.2}, "HSE06 against r²SCAN+rVV10": {"on_each_member's_sign": {"agree": 3, "disagree": 1}, "on_each_pair's_order": {"agree": 6, "disagree": 0}, "mean_difference": 11.3, "mean_absolute_difference_as_percent_of_the_mean_size": 13.7, "mean_absolute_difference_in_changes_between_members_as_percent_of_their_mean_size": 10.6}, "PBEsol against r²SCAN+rVV10": {"on_each_member's_sign": {"agree": 2, "disagree": 1}, "on_each_pair's_order": {"agree": 3, "disagree": 0}, "mean_difference": -74.1, "mean_absolute_difference_as_percent_of_the_mean_size": 69.3, "mean_absolute_difference_in_changes_between_members_as_percent_of_their_mean_size": 18.7}, "LDA against r²SCAN+rVV10": {"on_each_member's_sign": {"agree": 2, "disagree": 1}, "on_each_pair's_order": {"agree": 3, "disagree": 0}, "mean_difference": -94.4, "mean_absolute_difference_as_percent_of_the_mean_size": 88.3, "mean_absolute_difference_in_changes_between_members_as_percent_of_their_mean_size": 20.4}}}, {"quantity": "the wurtzite phase's gap, in eV", "methods_and_checks": ["DFT, from structures that the learned potential PET-MAD proposed. Each semilocal functional has its own relaxations, and any other method is a single point on those of r²SCAN+rVV10. The gap counts a defect's level. The nearest checks against measurements follow. The HSE06 gap, against AlScN, AlBN, AlYN and ZnMgO films: 12% off on 13 values (mark 10%); the changes are 39% off; 7 of 8 go the right way. This missed our marks."], "members": [{"member": "n = 0 (Al36Sc12N48)", "r²SCAN+rVV10": 3.93, "r²SCAN": 3.97, "PBEsol": 3.43, "LDA": 3.4, "HSE06": 4.81}, {"member": "n = 1 (Al32Sc12Hf3N48)", "r²SCAN+rVV10": 2.86, "r²SCAN": 2.88, "PBEsol": 2.48, "LDA": 2.46, "HSE06": 3.69}, {"member": "n = 2 (Al28Sc12Hf6N48)", "r²SCAN+rVV10": 2.95, "r²SCAN": 2.98, "PBEsol": 2.5, "LDA": 2.45, "HSE06": 3.75}, {"member": "n = 3 (Al24Sc12Hf9N48)", "note": "The wurtzite phase isn't kept in PBEsol and LDA.", "r²SCAN+rVV10": 2.29, "r²SCAN": 2.27, "HSE06": 3.08}], "agreement": {"margin": 0.03, "all methods": {"on_each_member's_sign": {"agree": 4, "disagree": 0}, "on_each_pair's_order": {"agree": 5, "disagree": 0, "too_close_to_tell": 1}}, "r²SCAN against r²SCAN+rVV10": {"on_each_member's_sign": {"agree": 4, "disagree": 0}, "on_each_pair's_order": {"agree": 6, "disagree": 0}, "mean_difference": 0.0175, "mean_absolute_difference_as_percent_of_the_mean_size": 0.9, "mean_absolute_difference_in_changes_between_members_as_percent_of_their_mean_size": 3.8}, "HSE06 against r²SCAN+rVV10": {"on_each_member's_sign": {"agree": 4, "disagree": 0}, "on_each_pair's_order": {"agree": 6, "disagree": 0}, "mean_difference": 0.825, "mean_absolute_difference_as_percent_of_the_mean_size": 27.4, "mean_absolute_difference_in_changes_between_members_as_percent_of_their_mean_size": 6.0}, "PBEsol against r²SCAN+rVV10": {"on_each_member's_sign": {"agree": 3, "disagree": 0}, "on_each_pair's_order": {"agree": 2, "disagree": 0, "too_close_to_tell": 1}, "mean_difference": -0.443, "mean_absolute_difference_as_percent_of_the_mean_size": 13.7, "mean_absolute_difference_in_changes_between_members_as_percent_of_their_mean_size": 11.2}, "LDA against r²SCAN+rVV10": {"on_each_member's_sign": {"agree": 3, "disagree": 0}, "on_each_pair's_order": {"agree": 2, "disagree": 0, "too_close_to_tell": 1}, "mean_difference": -0.477, "mean_absolute_difference_as_percent_of_the_mean_size": 14.7, "mean_absolute_difference_in_changes_between_members_as_percent_of_their_mean_size": 12.1}}}, {"quantity": "the barrier to uniform reversal by the layered hexagonal structure, in meV per formula unit", "methods_and_checks": ["DFT, from structures that the learned potential PET-MAD proposed. Each semilocal functional has its own relaxations, and any other method is a single point on those of r²SCAN+rVV10. A barrier is its top over the starting state, so it leaves out the larger climb from any lower structure on the way. Barriers have no measured values. The nearest checks against measurements follow, for r²SCAN+rVV10. The steepest slope of a uniform reversal's energy against its polarisation, in stress-free cells, against alloy films' coercive fields: 4.0 times as large on 9 values (mark 50%). This missed our marks. In clamped AlScN it's 6 times. Films switch by nuclei and moving walls. That slope's relative changes, against those of coercive fields: the changes are 39% off; 12 of 14 go the right way. This met our marks."], "members": [{"member": "n = 0 (Al36Sc12N48)", "r²SCAN+rVV10": 117.4, "r²SCAN": 126.8, "PBEsol": 85.4, "LDA": 79.8, "HSE06": 115.3}, {"member": "n = 1 (Al32Sc12Hf3N48)", "r²SCAN+rVV10": 84.8, "r²SCAN": 93.2, "PBEsol": 55.4, "LDA": 50.8, "HSE06": 82.8}, {"member": "n = 2 (Al28Sc12Hf6N48)", "note": "Its own record lists a doubt. In LDA, the reversed state of the route by the layered hexagonal structure had 2 of its 24 columns turn back.", "r²SCAN+rVV10": 69.8, "r²SCAN": 76.4, "PBEsol": 45.6, "HSE06": 68.6}, {"member": "n = 3 (Al24Sc12Hf9N48)", "note": "No value, as the reversed state had 4 of its 24 columns turn back."}], "agreement": {"margin": 2.0, "all methods": {"on_each_member's_sign": {"agree": 3, "disagree": 0}, "on_each_pair's_order": {"agree": 3, "disagree": 0}}, "r²SCAN against r²SCAN+rVV10": {"on_each_member's_sign": {"agree": 3, "disagree": 0}, "on_each_pair's_order": {"agree": 3, "disagree": 0}, "mean_difference": 8.13, "mean_absolute_difference_as_percent_of_the_mean_size": 9.0, "mean_absolute_difference_in_changes_between_members_as_percent_of_their_mean_size": 5.9}, "PBEsol against r²SCAN+rVV10": {"on_each_member's_sign": {"agree": 3, "disagree": 0}, "on_each_pair's_order": {"agree": 3, "disagree": 0}, "mean_difference": -28.5, "mean_absolute_difference_as_percent_of_the_mean_size": 31.5, "mean_absolute_difference_in_changes_between_members_as_percent_of_their_mean_size": 16.4}, "HSE06 against r²SCAN+rVV10": {"on_each_member's_sign": {"agree": 3, "disagree": 0}, "on_each_pair's_order": {"agree": 3, "disagree": 0}, "mean_difference": -1.77, "mean_absolute_difference_as_percent_of_the_mean_size": 1.9, "mean_absolute_difference_in_changes_between_members_as_percent_of_their_mean_size": 1.9}, "LDA against r²SCAN+rVV10": {"on_each_member's_sign": {"agree": 2, "disagree": 0}, "on_each_pair's_order": {"agree": 1, "disagree": 0}, "mean_difference": -35.8, "mean_absolute_difference_as_percent_of_the_mean_size": 35.4, "mean_absolute_difference_in_changes_between_members_as_percent_of_their_mean_size": 11.0}}}, {"quantity": "the barrier on the lowest free path found, in meV per formula unit", "methods_and_checks": ["DFT, from structures that the learned potential PET-MAD proposed. Each semilocal functional has its own relaxations, and any other method is a single point on those of r²SCAN+rVV10. A barrier is its top over the starting state, so it leaves out the larger climb from any lower structure on the way. On a free path the rows of atoms needn't reverse in step, so its barrier depends on the cell's size. The main method is r²SCAN+rVV10. The other methods have only the saddle that is highest in the main one. Barriers have no measured values. The nearest checks against measurements follow, for r²SCAN+rVV10. The steepest slope of a uniform reversal's energy against its polarisation, in stress-free cells, against alloy films' coercive fields: 4.0 times as large on 9 values (mark 50%). This missed our marks. In clamped AlScN it's 6 times. Films switch by nuclei and moving walls. That slope's relative changes, against those of coercive fields: the changes are 39% off; 12 of 14 go the right way. This met our marks."], "members": [{"member": "n = 0 (Al36Sc12N48)", "r²SCAN+rVV10": 75.2, "r²SCAN": 73.2, "PBEsol": 71.4, "LDA": 73.4, "HSE06": 72.3}, {"member": "n = 1 (Al32Sc12Hf3N48)", "r²SCAN+rVV10": 52.9, "r²SCAN": 52.9, "PBEsol": 46.3, "LDA": 45.9, "HSE06": 50.1}, {"member": "n = 2 (Al28Sc12Hf6N48)", "note": "Its own record lists a doubt. The structure found as the free path's top lies no higher than an end of its path in PBEsol (26.1 meV per formula unit), so it's no top there, and isn't given as a barrier.", "r²SCAN+rVV10": 36.9, "r²SCAN": 39.0, "LDA": 24.0, "HSE06": 35.2}, {"member": "n = 3 (Al24Sc12Hf9N48)", "note": "No value, for a reason that its own record gives."}], "agreement": {"margin": 2.0, "all methods": {"on_each_member's_sign": {"agree": 3, "disagree": 0}, "on_each_pair's_order": {"agree": 3, "disagree": 0}}, "r²SCAN against r²SCAN+rVV10": {"on_each_member's_sign": {"agree": 3, "disagree": 0}, "on_each_pair's_order": {"agree": 3, "disagree": 0}, "mean_difference": 0.0333, "mean_absolute_difference_as_percent_of_the_mean_size": 2.5, "mean_absolute_difference_in_changes_between_members_as_percent_of_their_mean_size": 10.7}, "LDA against r²SCAN+rVV10": {"on_each_member's_sign": {"agree": 3, "disagree": 0}, "on_each_pair's_order": {"agree": 3, "disagree": 0}, "mean_difference": -7.23, "mean_absolute_difference_as_percent_of_the_mean_size": 13.2, "mean_absolute_difference_in_changes_between_members_as_percent_of_their_mean_size": 29.0}, "HSE06 against r²SCAN+rVV10": {"on_each_member's_sign": {"agree": 3, "disagree": 0}, "on_each_pair's_order": {"agree": 3, "disagree": 0}, "mean_difference": -2.47, "mean_absolute_difference_as_percent_of_the_mean_size": 4.5, "mean_absolute_difference_in_changes_between_members_as_percent_of_their_mean_size": 3.1}, "PBEsol against r²SCAN+rVV10": {"on_each_member's_sign": {"agree": 2, "disagree": 0}, "on_each_pair's_order": {"agree": 1, "disagree": 0}, "mean_difference": -5.2, "mean_absolute_difference_as_percent_of_the_mean_size": 8.1, "mean_absolute_difference_in_changes_between_members_as_percent_of_their_mean_size": 12.6}}}, {"quantity": "the polarisation that reverses by the layered hexagonal structure, in μC/cm²", "methods_and_checks": ["DFT, from structures that the learned potential PET-MAD proposed. Each semilocal functional has its own relaxations, and any other method is a single point on those of r²SCAN+rVV10. The nearest checks against measurements follow, for r²SCAN+rVV10. The polarisation, against the remanent one of AlScN, AlBN, AlYN, AlGdN, GaScN and ZnMgO films: 7% off on 15 values (mark 10%); the changes are 37% off; 6 of 6 go the right way. This met our marks."], "members": [{"member": "n = 0 (Al36Sc12N48)", "r²SCAN+rVV10": 116.9, "r²SCAN": 117.3, "PBEsol": 115.6, "LDA": 116.6}, {"member": "n = 1 (Al32Sc12Hf3N48)", "r²SCAN+rVV10": 101.7, "r²SCAN": 102.7, "PBEsol": 99.2, "LDA": 99.4}, {"member": "n = 2 (Al28Sc12Hf6N48)", "note": "Its own record lists a doubt. In LDA, the reversed state of the route by the layered hexagonal structure had 2 of its 24 columns turn back.", "r²SCAN+rVV10": 89.7, "r²SCAN": 91.4, "PBEsol": 85.1}, {"member": "n = 3 (Al24Sc12Hf9N48)", "note": "No value, as the reversed state had 4 of its 24 columns turn back."}], "agreement": {"margin": 0.3, "all methods": {"on_each_member's_sign": {"agree": 3, "disagree": 0}, "on_each_pair's_order": {"agree": 3, "disagree": 0}}, "r²SCAN against r²SCAN+rVV10": {"on_each_member's_sign": {"agree": 3, "disagree": 0}, "on_each_pair's_order": {"agree": 3, "disagree": 0}, "mean_difference": 1.03, "mean_absolute_difference_as_percent_of_the_mean_size": 1.0, "mean_absolute_difference_in_changes_between_members_as_percent_of_their_mean_size": 4.8}, "PBEsol against r²SCAN+rVV10": {"on_each_member's_sign": {"agree": 3, "disagree": 0}, "on_each_pair's_order": {"agree": 3, "disagree": 0}, "mean_difference": -2.8, "mean_absolute_difference_as_percent_of_the_mean_size": 2.7, "mean_absolute_difference_in_changes_between_members_as_percent_of_their_mean_size": 12.1}, "LDA against r²SCAN+rVV10": {"on_each_member's_sign": {"agree": 2, "disagree": 0}, "on_each_pair's_order": {"agree": 1, "disagree": 0}, "mean_difference": -1.3, "mean_absolute_difference_as_percent_of_the_mean_size": 1.2, "mean_absolute_difference_in_changes_between_members_as_percent_of_their_mean_size": 13.2}}}]}